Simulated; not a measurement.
{"formula": "Sc2HfRh5B2", "space_group": "P4/mbm", "property": "optical response and colour of a metal", "method": {"name": "r²SCAN", "program": "dft", "known_error": "In our tests on 21 metals, its reflectance near 633 nm missed the measured one by 4 percentage points in the median, but by 19 to 28 in copper, TiN and AuAl₂, and in an earlier test by 38 in VN."}, "notes": ["The spectrum is that of independent particles, without local fields or spin–orbit coupling. The free electrons' damping isn't calculated, but taken as 0.1 eV. The transitions between bands are smeared by 0.1 eV, and their lifetimes, which would smooth peaks and dips, are left out.", "A reflectance is a flat surface's at normal incidence, and the colour is that of its mirror reflection in daylight. They and ε are means over polarisations. The film is free-standing and has that mean ε, and the sunlight is AM1.5G. The sphere is far smaller than the wavelength, and a value for a range is a mean over photon energy. The dip is the lowest clear local minimum from 390 to 750 nm, and its place is only rough.", "The lowest plasmon is taken as the first energy at which ε₁ rises through zero with an ε₂ under 2, or under 5 if that zero is sharp. The strongest peak of energy loss can lie far higher. Over 8 eV ε₁ often grazes zero, so the plasmon can be many eV wide, and another zero could have counted. Its energy hasn't been tested against measurement."], "caution": "Some of these results are doubtful; see the notes after them.", "structure": {"cell": {"a": 9.398, "c": 3.159}, "sites": [["Sc", "4g", 0.1739, 0.6739, 0], ["Hf", "2a", 0, 0, 0], ["Rh", "2c", 0, 0.5, 0.5], ["Rh", "8j", 0.0718, 0.2227, 0.5], ["B", "4g", 0.379, 0.879, 0]], "relaxed_in": "r²SCAN", "starting_structure": "a calculated one from the Alexandria database"}, "values": {"unscreened_plasma_energy_of_free_electrons_eV": 3.5, "least_unscreened_plasma_energy_over_polarisations_eV": 1.4, "polarisation_of_plasmon_and_onset": "along c", "lowest_plasmon_eV": 13.88, "interband_onset_eV": null, "reflectance_percent": {"450 nm": 42, "550 nm": 43, "633 nm": 47, "650 nm": 48}, "permittivity_at_633_nm": {"ε1": 3.5, "ε2": 15}, "dip_in_reflectance": {"wavelength_nm": 500, "reflectance_percent": 41}, "interband_ε2": {"0.5 eV": 54, "0.75 eV": 54, "1 eV": 31, "1.25 eV": 23, "1.5 eV": 18, "2 eV": 15, "3 eV": 14, "5 eV": 14}, "colour_CIELAB": {"L*": 72, "a*": 3, "b*": 2, "C*": 4}, "sunlight_absorbed_by_an_opaque_piece_percent": 46, "daylight_through_a_10_nm_film_percent": 31, "width_of_hyperbolic_range_eV": 0.0, "absorption_of_a_small_sphere_in_water_um2_per_um3": {"400 to 700 nm": 14, "700 to 1350 nm": 5.4}, "mean_interband_ε2_from_800_to_2500_nm": 35}, "ground_state": {"method": "r²SCAN", "program": "dft", "energy_above_hull_meV_per_atom": 16, "magnetic_order": "none"}, "notes_on_the_results": {"notes": ["The free electrons' plasma energy is 3.50 eV (1.4 across c and 5.7 along c). The plasmon is given for light polarised along c, where the crystal conducts best. That polarisation's ε₁ first rises through zero at 2.11 eV, but with an ε₂ of 8.9 that is too damped to count as a plasmon. The lowest zero that is sharp, or has little loss, is the plasmon at 13.88 eV.", "Up to 8 eV, the mean ε₂ of the transitions between bands has a local peak of 16 at 3.7 eV. For light polarised along c, the ε₂ of the transitions between bands is already over 1 at 0.3 eV, the lowest energy that is looked at, so no onset is given. A clear window, in which it stays under 1 just above the plasmon, is looked for only where the plasmon lies under 5 eV.", "At 633 nm, by axis, ε is 6.3 + 18i across c and −1.9 + 9.8i along c.", "The absorption of a small sphere of it in water has no strong, clear peak between 0.5 and 5 eV, but rises to 38 μm² per μm³ by 5 eV. The sphere's plasmon needs ε₁ near −3.5 and a small ε₂.", "From 0.3 eV, the lowest energy that is looked at, to 2.10 eV, ε₁ is negative for one polarisation and positive for another, and that is the widest of several such stretches. But to count as hyperbolic it has to be larger in size than ε₂ in both, and no such range is 0.05 eV wide. Within that stretch it comes nearest at 0.30 eV, where ε is 43 + 71i across c and −284 + 157i along c.", "Its free electrons move almost only along one direction. Such a metal often opens a gap by a Peierls distortion, which needs a larger cell or less symmetry than the relaxation allows."]}, "run_times": {"this_property": ["r²SCAN single point with independent-particle optics (20 atoms, 224 k-points, 112-point k-mesh for the optics, 312 bands, k·p interpolation between the k-points): 5.9 min on 4 vCPUs (Intel Xeon)."]}}